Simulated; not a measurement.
{"formula": "KLaGa2I6", "space_group": "R3", "property": "orbital make-up of the electronic states", "method": {"name": "r²SCAN+rVV10, with Löwdin's projections of the states", "program": "our DFT code", "known_error": "In our tests on 61 crystals, our DFT code and VASP agreed within 0.05 eV on a centre and 1 point on a share nine times in ten, but another choice of orbitals often changes a share by 10 to 60% of itself, and typically moves a centre by 0.1 eV, or by 0.3 for an early metal's d and 0.7 for a metal's p."}, "notes": ["Our DFT code projects the states on free atoms' orbitals, made orthogonal by Löwdin's method, and our own script averages over energy, so counts and shares are approximate.", "A shell's centre is the mean energy of the middle 80% of its filled states, over all its element's atoms, and its marks are the means around their 10% and 90% points. Its count includes its share of the bonds, so a formally empty shell has one too.", "Energies are from the valence-band top, and states are counted down to −12 eV, or −17 for K 3p, La 5d, Ga 4s, Ga 4p and I 5p. A shell may have gaps between its marks, so its centre is a mean and needn't be a level. Weight in a distant band can pull a mark far out, and the centre too.", "The shares of the highest filled and the lowest empty state are means over any states that are degenerate with them. Those within 0.3 eV can differ, since a flatter band nearby can outweigh that state.", "The rest of the states lies in shells that aren't named, such as most elements' outer s, or in no orbital, as between the atoms. Most metals' empty p shells aren't projected on, so their neighbours' counts and shares take in part of that weight.", "The d shell of La is wide enough to take in part of the neighbours' states, so its weight in the filled states can be too high.", "The f shell of La is empty in the free atom, so its count is mixed in from other states, and its weight in the filled states depends much on the projection.", "r²SCAN puts the empty f levels of La too low, so their share of the lowest empty states can be too high.", "These states are calculated without spin–orbit coupling, which would split I 5p.", "The remaining notes are on the crystal's structure and ground state.", "The gap of a halide in r²SCAN+rVV10 is typically 25 to 35% too narrow, by our tests."], "structure": {"cell": {"a": 8.198, "c": 22.223}, "sites": [["K", "3a", 0, 0, 0], ["La", "3a", 0, 0, 0.4893], ["Ga", "3a", 0, 0, 0.3016], ["Ga", "3a", 0, 0, 0.8103], ["I", "9b", 0.0107, 0.3343, 0.563], ["I", "9b", 0.0127, 0.626, 0.0651]], "relaxed_in": "r²SCAN+rVV10", "starting_structure": "a calculated one from the Alexandria database"}, "values": {"filled_shells": {"K 3p": {"electrons_per_atom": 6.0, "centre_eV": -14.04, "lower_mark_eV": -14.1, "upper_mark_eV": -14.0}, "La 5d": {"electrons_per_atom": 1.7, "centre_eV": null, "lower_mark_eV": null, "upper_mark_eV": -1.6}, "La 4f": {"electrons_per_atom": 0.2, "centre_eV": -1.98, "lower_mark_eV": -2.8, "upper_mark_eV": -0.9}, "Ga 4s": {"electrons_per_atom": 1.9, "centre_eV": -3.83, "lower_mark_eV": -5.7, "upper_mark_eV": -0.6}, "Ga 4p": {"electrons_per_atom": 1.1, "centre_eV": null, "lower_mark_eV": null, "upper_mark_eV": -2.0}, "I 5p": {"electrons_per_atom": 5.3, "centre_eV": -2.46, "lower_mark_eV": -3.7, "upper_mark_eV": -1.5}}, "shares_within_0.3_eV_of_the_valence_band_top_percent": {"I 5p": 49, "Ga 4s": 39, "La 5d": 6, "Ga 4p": 2, "La 4f": 1, "the rest": 2}, "shares_within_0.3_eV_of_the_conduction_band_bottom_percent": {"La 4f": 93, "Ga 4p": 2, "La 5d": 2, "I 5p": 1, "the rest": 1}, "shares_of_the_highest_filled_state_percent": {"I 5p": 50, "Ga 4s": 40, "La 5d": 7, "La 4f": 2, "the rest": 1}, "shares_of_the_lowest_empty_state_percent": {"La 4f": 86, "Ga 4p": 7, "La 5d": 4, "I 5p": 1, "the rest": 2}}, "ground_state": {"method": "r²SCAN+rVV10", "program": "our DFT code", "energy_above_hull_meV_per_atom": 117, "magnetic_order": "none"}, "notes_on_the_results": {"notes": ["Part of La 5d lies far down, among the s bands, which pull its lower mark down to −11.0 eV, and can pull its centre too, which comes out at −3.49 eV, so neither is given as a value.", "Part of Ga 4p lies far down, among the s bands, which pull its lower mark down to −12.6 eV, and can pull its centre too, which comes out at −4.20 eV, so neither is given as a value.", "The highest energy at which K 3p holds most of the states is −14.02 eV, and the next band begins 1.00 eV above that."]}, "run_times": {"this_property": ["Our DFT code, r²SCAN+rVV10 single point with density of states (10 atoms, 4×4×4 k-mesh, 8×8×8 k-mesh for the density of states): 72 s on 16 vCPUs (Intel Xeon)."]}}